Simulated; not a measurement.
{"formula": "Cs2LiNp3O12", "space_group": "R-3m", "property": "orbital make-up of the electronic states", "method": {"name": "r²SCAN, with Löwdin's projections of the states", "program": "our DFT code", "known_error": "In our tests on 61 crystals, our DFT code and VASP agreed within 0.05 eV on a centre and 1 point on a share nine times in ten, but another choice of orbitals often changes a share by 10 to 60% of itself, and typically moves a centre by 0.1 eV, or by 0.3 for an early metal's d and 0.7 for a metal's p."}, "notes": ["Our DFT code projects the states on free atoms' orbitals, made orthogonal by Löwdin's method, and our own script averages over energy, so counts and shares are approximate.", "A shell's centre is the mean energy of the middle 80% of its filled states, over all its element's atoms, and its marks are the means around their 10% and 90% points. Its count includes its share of the bonds, so a formally empty shell has one too.", "What a shell has below the lowest energy that is counted, as in the 2s bands of N, O and F, is left out, so its count can be short.", "Energies are from the valence-band top, and states are counted down to −12 eV, or −17 for Cs 5p. A shell may have gaps between its marks, so its centre is a mean and needn't be a level. Weight in a distant band can pull a mark far out, and the centre too.", "In reality the 5f states of Np are much changed by spin–orbit coupling and by correlation, which are left out, so their figures are only a rough guide.", "The shares of the highest filled and the lowest empty state are means over any states that are degenerate with them. Those within 0.3 eV can differ, since a flatter band nearby can outweigh that state.", "The rest of the states lies in shells that aren't named, such as most elements' outer s, or in no orbital, as between the atoms. Most metals' empty p shells aren't projected on, so their neighbours' counts and shares take in part of that weight.", "The empty d shell of Cs isn't projected on, so the other atoms' shares take in part of that weight.", "The d shell of Np is wide enough to take in part of the neighbours' states, so its weight in the filled states can be too high.", "These states are calculated without spin–orbit coupling, which would split Cs 5p.", "The remaining notes are on the crystal's structure and ground state.", "Where empty 5f levels set the gap, that in r²SCAN can be far narrower than a hybrid functional's, and we haven't tested it against measurement.", "With spin–orbit coupling a gap in r²SCAN is usually too narrow, so it needn't be nearer the real one than the gap without."], "values": {"filled_shells": {"Cs 5p": {"electrons_per_atom": 5.9, "centre_eV": -6.76, "lower_mark_eV": -6.9, "upper_mark_eV": -6.4}, "Np 6d": {"electrons_per_atom": 1.7, "centre_eV": -3.55, "lower_mark_eV": -4.5, "upper_mark_eV": -2.3}, "Np 5f": {"electrons_per_atom": 3.5, "centre_eV": -2.26, "lower_mark_eV": -3.3, "upper_mark_eV": -0.6}, "O 2p": {"electrons_per_atom": 4.4, "centre_eV": -2.42, "lower_mark_eV": -4.1, "upper_mark_eV": -0.6}}, "shares_within_0.3_eV_of_the_valence_band_top_percent": {"O 2p": 75, "Np 5f": 16, "the rest": 8}, "shares_within_0.3_eV_of_the_conduction_band_bottom_percent": {"Np 5f": 99, "O 2p": 1}, "shares_of_the_highest_filled_state_percent": {"O 2p": 70, "Np 5f": 21, "the rest": 10}, "shares_of_the_lowest_empty_state_percent": {"Np 5f": 99}}, "structure": {"cell": {"a": 7.902, "c": 17.429}, "sites": [["Cs", "6c", 0, 0, 0.3764], ["Li", "3a", 0, 0, 0], ["Np", "9d", 0.5, 0, 0.5], ["O", "18h", 0.1291, 0.8709, 0.1922], ["O", "18h", 0.1279, 0.8721, 0.9327]], "relaxed_in": "r²SCAN", "starting_structure": "a calculated one from the Alexandria database"}, "ground_state": {"method": "r²SCAN", "program": "our DFT code", "energy_above_hull_meV_per_atom": 18, "magnetic_order": "none"}, "notes_on_the_results": {"notes": ["The highest energy at which Cs 5p holds most of the states is −6.61 eV, and the next band begins 1.95 eV above that."]}, "run_times": {"this_property": ["Our DFT code, r²SCAN single point with density of states (18 atoms, 4×4×4 k-mesh, 9×9×9 k-mesh for the density of states): 26 s on 16 vCPUs (Intel Xeon)."]}}